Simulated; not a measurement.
{"formula": "Sn2TeSe3", "space_group": "Pmn2_1", "property": "relaxed structure and formation energy", "method": {"name": "r²SCAN+rVV10", "program": "dft", "known_error": "On layered crystals in our tests, it missed measured formation enthalpies by 0.08 eV per atom and volumes by 1.9% on average. Its competing phases and elements may have used any of our builds. Put on one zero, their energies agreed within 0.13 meV per atom in nine of ten, but about one magnetic run in fifty ended in another state."}, "notes": ["The values with spin–orbit coupling rest on a further run, with no atom moved. All the others leave it out.", "The hull is built from a list of measured and predicted phases of these elements, in the same method. Most of those were relaxed by a learned potential and then loosely by DFT, which in a few left the potential's cell as it was.", "A label such as Sn1 counts that element's sites, in the structure's order.", "The formation energy is relative to grey Sn, trigonal Te and trigonal Se.", "Our list of phases has no other structure of this formula, so none was compared."], "caution": "Some of these results are doubtful; see the notes after them.", "structure": {"cell": {"a": 3.911, "b": 6.745, "c": 12.654}, "sites": [["Sn", "2a", 0, 0.0813, -0.001], ["Sn", "2a", 0, 0.4138, 0.5], ["Te", "2a", 0, 0.749, 0.3566], ["Se", "2a", 0, 0.0811, 0.623], ["Se", "2a", 0, 0.4149, 0.1229], ["Se", "2a", 0, 0.751, 0.8773]], "relaxed_in": "r²SCAN+rVV10", "before_relaxation": {"source": "a calculated one from the Open Quantum Materials Database", "space_group": "Pmn2_1", "cell": {"a": 3.929, "b": 6.784, "c": 13.433}, "sites": [["Sn", "2a", 0, 0.0281, 0], ["Sn", "2a", 0, 0.4675, 0.4982], ["Te", "2a", 0, 0.8049, 0.3619], ["Se", "2a", 0, 0.1351, 0.6181], ["Se", "2a", 0, 0.3664, 0.1169], ["Se", "2a", 0, 0.6989, 0.8817]]}}, "values": {"formation_energy_eV_per_atom": -0.352, "energy_above_hull_meV_per_atom": 30, "cohesive_energy_eV_per_atom": 3.28, "band_gap_eV": 0.0, "states_at_fermi_level_per_eV_per_atom": 0.03, "unenhanced_sommerfeld_coefficient_mJ_per_K2_per_mol_of_atoms": 0.07, "density_g_per_cm3": 5.99, "volume_Å3_per_atom": 27.82, "magnetic_order": "none", "formation_energy_with_spin_orbit_eV_per_atom": -0.349, "band_gap_with_spin_orbit_eV": 0.0, "states_at_fermi_level_with_spin_orbit_per_eV_per_atom": 0.03, "dimensions_of_bonding": 2, "is_polar": true, "nearest_neighbours_Å": {"Sn–Se": 2.71, "Sn–Te": 2.89}, "neighbours": {"Sn1": "4 Se (1 at 2.71 and 3 at 2.74 Å) and 2 Te at 2.89 Å [SnSe₄Te₂ octahedron, angles 85 to 92°]", "Sn2": "5 Se (3 at 2.73 and 2 at 2.75 Å) and 1 Te at 2.90 Å [SnSe₅Te octahedron]", "Te": "3 Sn (2 at 2.89 and 1 at 2.90 Å)", "Se1": "3 Sn (1 at 2.73 and 2 at 2.74 Å)", "Se2": "3 Sn (1 at 2.74 and 2 at 2.75 Å)", "Se3": "3 Sn (1 at 2.71 and 2 at 2.73 Å)"}, "shortest_distances_of_other_pairs_Å": {"Sn–Sn": 3.87}, "lowest_mixture_of_other_formulas": [{"formula": "SnSe2", "space_group": "P-3m1", "share_of_atoms": 0.75, "formation_energy_eV_per_atom": -0.443, "structure_is_from": "the Materials Project"}, {"formula": "Sn3Te4", "space_group": "R-3m", "share_of_atoms": 0.194, "formation_energy_eV_per_atom": -0.252, "structure_is_from": "Alexandria"}, {"formula": "Te", "share_of_atoms": 0.056}], "energy_above_that_mixture_meV_per_atom": 30}, "notes_on_the_results": {"notes": ["DFT reaches this structure both by itself and after a learned potential has taken the relaxation's first steps. No distortion of lower symmetry was looked for, except any that an order of spins or orbitals brings, so the crystal may be unstable against one.", "The states at the Fermi level are averaged over about 0.1 eV. Its bands overlap so little that this average may be what gives it most of them, so they and the Sommerfeld coefficient are only rough.", "Through its 2 Te and 4 Se, Sn1 shares edges with 6 Sn. Through its 1 Te and 5 Se, Sn2 shares edges with 6 Sn.", "The strongest bonds, judged by their lengths, form layers, and the shortest contact between those is Te–Se at 3.72 Å.", "No moments survive from a start with parallel spins.", "Any gap is under 0.05 eV, as the valence and conduction bands touch or nearly do. They are at most 0.03 eV apart.", "With spin–orbit coupling any gap is at most 0.04 eV.", "Its bands, in r²SCAN+rVV10, touch or overlap only slightly, and that functional can close a real gap."]}, "run_times": {"relaxation_and_ground_state": ["The learned potential PET-MAD, first guess at the structure, which DFT may not use (12 atoms): 16 s on 4 vCPUs (AMD EPYC).", "r²SCAN+rVV10 single point, 3 runs (12 atoms): from 19 s (96 k-points, light settings) to 24 s (24 k-points, spin-polarised) on 4 vCPUs (AMD EPYC), summing to 66 s.", "r²SCAN+rVV10 single point (12 atoms, 96 k-points, spin-polarised, light settings): 12 s on 16 vCPUs (AMD EPYC).", "r²SCAN+rVV10 relaxation, 4 runs (12 atoms): from 10 s (60 k-points, 2 steps) to 29 s (270 k-points, 2 steps) on 16 vCPUs (AMD EPYC), summing to 79 s.", "r²SCAN+rVV10 single point with band energies, 4 runs (12 atoms, 150 k-points): from 9 s (bands at 7 k-points) to 45 s (bands at 410 k-points) on 16 vCPUs, summing to 98 s.", "r²SCAN+rVV10 single point with density of states (12 atoms, 64 k-points, 512-point k-mesh for the density of states): 31 s on 16 vCPUs (AMD EPYC).", "r²SCAN+rVV10+SOC single point with density of states (12 atoms, 64 k-points, 512-point k-mesh for the density of states): 4.8 min on 16 vCPUs (AMD EPYC).", "r²SCAN+rVV10+SOC single point with band energies (12 atoms, 64 k-points, bands at 12 k-points): 35 s on 16 vCPUs (AMD EPYC).", "Together these used 2.5 vCPU-hours."]}}